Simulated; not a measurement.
{"conductor": "Os (hcp)", "boundary": "(21-31) twin boundary", "disorientation_deg": 32, "series": ["The resistance of grain boundaries in Os (hcp): twins by 180° about the boundary's normal", "The resistance of the (21-31) twin boundary in hcp conductors"], "method": "Landauer transmission at zero bias between two semi-infinite perfect crystals, from plane-wave PAW DFT in our DFT code, in r²SCAN, PBEsol, LAK (the meta-GGA of Lebeda, Aschebrock and Kümmel) and PBEsol+SOC (with spin–orbit coupling), all on one structure. The junction's potential comes from a slab of 106 atoms, with about 15 Å or more of each crystal, k-points that span 38 Å or more, a Gaussian smearing of 0.1 eV and no search for lower electronic states. Each crystal's potential comes from a bulk run of its own. The plane waves fade out smoothly around 540 eV in r²SCAN, 330 eV in PBEsol, 570 eV in LAK and 330 eV in PBEsol+SOC. The conductance per area, G, is averaged over the electrons' energies at 300 K, with the atoms at rest, and is summed over 573 inequivalent k-points in r²SCAN, which the program refined. With G₁ and G₂ the perfect crystals' ballistic conductances, the specific resistance is 1/G − (1/G₁ + 1/G₂)/2, a formula that takes the arriving electrons' directions to be randomised. 1 fΩ m² is 10⁻¹⁵ Ω m². In r²SCAN, PBEsol, LAK and PBEsol+SOC we left out the program's second self-consistent run, at 300 K and on refined k-points.", "structure_found_by": "The clean boundary is flat, ordered and at 0 K. 1,105 trials on interatomic potentials, ranked by the learned potential PET-MAD, proposed its forms. r²SCAN relaxed the best in a periodic bicrystal, whose boundaries are about 12 Å apart, and this is the lowest that ended soundly, or the simplest that ties with it. It was then set between two perfect crystals at r²SCAN's lattice, which were held at the offset of that bicrystal's grains, and r²SCAN relaxed the 17 Å between them again, in a slab with about 7 Å or more of each.", "tests": "On 15 ordered grain boundaries in 11 conductors, 25 Å of each crystal in the slab changed the resistance by at most 0.5%. Relaxing a region about 10 Å thicker around each of those boundaries changed its resistance by at most 2%. As a second code, SIESTA with TBtrans repeated 200 of our smaller ordered boundaries in PBEsol, on the same structures and by the same formula. Of those, 95 had a guest, and 183 were drawn at random. It gave no result on 2 more. Our DFT code's whole resistance differed from SIESTA's by a median 1.3%, and by at most 20%.", "lab_check": "This method missed its lab check. As a share of what measured polycrystals show for each boundary crossed, which is itself uncertain by up to twofold, the median resistance of clean coincidence boundaries was about 90% in Al, 20% in Cu and 20% in Ni. Against less certain measurements it was about 50% in Au and 80% in Mo. Aluminium's coherent twin resisted 9 times as much as in its one measurement, in each of two programs. Earlier studies by this method missed too, as real boundaries in bulk metals resisted more than the calculated ones.", "results": {"r²SCAN": {"specific_resistance_fOhm_m2": 1.26, "conductance_per_fOhm_m2": 0.4803, "perfect_crystal's_ballistic_conductance_per_fOhm_m2": 1.22, "percent_of_channels_reflected": 60.7, "program's_estimate_of_the_k_sum's_error_in_the_conductance_percent": 0.8}, "PBEsol": {"specific_resistance_fOhm_m2": 1.22, "conductance_per_fOhm_m2": 0.4917, "perfect_crystal's_ballistic_conductance_per_fOhm_m2": 1.23, "percent_of_channels_reflected": 60.0, "program's_estimate_of_the_k_sum's_error_in_the_conductance_percent": 0.8}, "LAK": {"specific_resistance_fOhm_m2": 1.4, "conductance_per_fOhm_m2": 0.4431, "perfect_crystal's_ballistic_conductance_per_fOhm_m2": 1.17, "percent_of_channels_reflected": 62.2, "program's_estimate_of_the_k_sum's_error_in_the_conductance_percent": 0.8}, "PBEsol+SOC": {"specific_resistance_fOhm_m2": 1.29, "conductance_per_fOhm_m2": 0.4651, "perfect_crystal's_ballistic_conductance_per_fOhm_m2": 1.16, "percent_of_channels_reflected": 60.0, "program's_estimate_of_the_k_sum's_error_in_the_conductance_percent": 0.8}}, "range_across_methods_as_percent_of_their_mean": 14.2, "resistivity_that_one_such_boundary_across_a_line_every_10_nm_would_add_uOhm_cm": {"r²SCAN": 12.6, "PBEsol": 12.2, "LAK": 14.0, "PBEsol+SOC": 12.9}, "copper_calculated_likewise": {"boundary": "Σ5 (210)[001] symmetric tilt boundary", "specific_resistance_fOhm_m2": {"r²SCAN": 0.142, "PBEsol": 0.14, "LAK": 0.146}, "this_boundary's_over_that": {"r²SCAN": 8.9, "PBEsol": 8.7, "LAK": 9.6}}, "the_boundary": {"about": "In r²SCAN, for the clean boundary in the periodic bicrystal. A bond joins atoms within 3.28 Å. An atom is disturbed if its neighbours lie, as a root mean square, over a tenth of the shortest bond from their places in either grain.", "lattice_constants_A": [2.738, 2.738, 4.318], "energy_J_m2": 2.339, "excess_volume_A3_per_A2": 0.33, "repeat's_area_A2": 31.9, "the_boundary's_plane_is": "no mirror or glide plane", "disturbed_atoms_per_nm2": 34.4, "net_bonds_missing_per_nm2": 21.9, "shortest_distances_A": {"bicrystal": {"Os–Os": 2.39}, "bulk": {"Os–Os": 2.68}}}, "its_electrons": {"method": "r²SCAN", "percent_reflected_at_0.15_eV_below_the_Fermi_level_at_it_and_0.15_eV_above": [60, 61, 61], "least_and_most_Bader_charge_e": {"between_the_crystals": {"Os": [-0.04, 0.06]}, "in_the_lower_crystal": {"Os": 0.0}}}, "structure": {"repeat_in_the_plane_A": [[5.1125, 0.0, 0.0], [-1.4467, 6.2481, 0.0]], "lower_crystal": {"fills_the_heights_below_A": 2.958, "vectors_A": [[5.1125, 0.0, 0.0], [-1.4467, 6.2481, 0.0], [1.4663, 2.1393, 0.8775]], "atoms_A": [["Os", -0.507, 7.152, 6.102], ["Os", 0.583, 4.712, 5.956]]}, "atoms_between_A": [["Os", -0.15, 4.547, 3.326], ["Os", 0.209, 0.735, 3.477], ["Os", 2.765, 0.436, 4.209], ["Os", 1.675, 2.868, 4.346], ["Os", 4.229, 2.574, 5.072], ["Os", 3.136, 5.011, 5.221], ["Os", 0.583, 4.705, 5.944], ["Os", 0.937, 0.905, 6.104], ["Os", 3.495, 0.615, 6.86], ["Os", 2.426, 3.043, 6.991], ["Os", -0.139, 2.743, 7.72], ["Os", 3.872, 5.192, 7.84], ["Os", 1.345, 4.89, 8.53], ["Os", 1.628, 1.05, 8.8], ["Os", 4.176, 0.765, 9.515], ["Os", 3.13, 3.174, 9.608], ["Os", 0.589, 2.957, 10.31], ["Os", -0.485, 5.311, 10.371], ["Os", 2.021, 5.011, 11.132], ["Os", 2.295, 1.309, 11.508], ["Os", -0.44, 1.966, 12.309], ["Os", -0.994, 5.731, 12.667], ["Os", 2.751, 3.532, 13.363], ["Os", 1.625, 5.951, 13.446], ["Os", 0.133, 3.84, 14.181], ["Os", 1.261, 1.431, 14.286], ["Os", 3.802, 1.685, 15.047], ["Os", 3.451, 5.517, 15.259], ["Os", 0.898, 5.812, 15.96], ["Os", 2.002, 3.375, 16.051], ["Os", -0.553, 3.671, 16.796], ["Os", 0.53, 1.239, 16.947], ["Os", 3.085, 1.539, 17.68], ["Os", 2.731, 5.339, 17.844], ["Os", 0.171, 5.643, 18.576], ["Os", 1.266, 3.204, 18.707], ["Os", 3.82, 3.504, 19.445], ["Os", -0.208, 1.07, 19.587]], "upper_crystal": {"fills_the_heights_above_A": 19.956, "vectors_A": [[-5.1125, 0.0, 0.0], [1.4467, -6.2481, 0.0], [-1.4663, -2.1393, 0.8775]], "atoms_A": [["Os", 4.173, -0.903, 17.835], ["Os", 3.083, 1.536, 17.689]]}}, "run_times": ["r²SCAN relaxation between two leads, in our DFT code (70 atoms): 108 s on 32 vCPUs (AMD EPYC).", "r²SCAN transmission in our DFT code (106 atoms): 1,837 s on 32 vCPUs (AMD EPYC 9755).", "PBEsol transmission in our DFT code (106 atoms): 765 s on 32 vCPUs (AMD EPYC).", "LAK transmission in our DFT code (106 atoms): 2,717 s on 32 vCPUs (Intel Xeon).", "PBEsol+SOC transmission in our DFT code (106 atoms): 462 s on one H100."]}